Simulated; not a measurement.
{"formula": "Mn2CoGa", "space_group": "Imm2", "property": "electric field gradients and quadrupole couplings", "method": {"name": "r²SCAN", "program": "dft", "known_error": "In our tests on 74 crystals, none a known magnet or with a U, 83 quadrupole couplings lay typically 10% from the measured ones, but small ones can be far off, and in four salts with nearly degenerate d orbitals Fe's Mössbauer splittings were mostly 1.6 to 3 times too large."}, "notes": ["The gradients are for atoms at rest. Vzz is the tensor's principal value of largest size. A coupling is the size of eQVzz/h, for the isotope's tabulated quadrupole moment Q (Stone, IAEA, INDC(NDS)-0833, 2021). A site's number counts its element's sites in the structure's order.", "The gradients are those of the magnetic state, whose order, uneven filling of the orbitals or slight distortion can give a site a gradient or an asymmetry that the structure's symmetry forbids. Where it makes a site's atoms differ, the largest is given. An NQR line leaves out the hyperfine field of that order, which would split it.", "The remaining notes are on the crystal's structure and ground state.", "r²SCAN can give a metal moments that are too large, or that the real one lacks, and can choose the wrong order.", "r²SCAN's large moments on Mn made several metals' volumes over 5% too large in our tests."], "caution": "Some of these results are doubtful; see the notes after them.", "values": {"sites": {"Mn1": {"Vzz_1e21_V_per_m2": 2.35, "asymmetry": 0.96, "isotope": "55Mn", "quadrupole_coupling_size_MHz": 18.8, "highest_NQR_line_MHz": 5.0}, "Mn2": {"Vzz_1e21_V_per_m2": -3.01, "asymmetry": 0.43, "isotope": "55Mn", "quadrupole_coupling_size_MHz": 24.0, "highest_NQR_line_MHz": 6.97}, "Co": {"Vzz_1e21_V_per_m2": -0.8, "asymmetry": 0.48, "isotope": "59Co", "quadrupole_coupling_size_MHz": 8.11, "highest_NQR_line_MHz": 1.7}, "Ga": {"Vzz_1e21_V_per_m2": 1.66, "asymmetry": 0.05, "Vzz_axis": "along a", "isotope": "69Ga", "quadrupole_coupling_size_MHz": 6.88, "highest_NQR_line_MHz": 3.44}}}, "structure": {"cell": {"a": 3.131, "b": 4.134, "c": 8.096}, "sites": [["Mn", "2a", 0, 0, 0], ["Mn", "2b", 0, 0.5, 0.2465], ["Co", "2a", 0, 0, 0.5008], ["Ga", "2b", 0, 0.5, 0.759]], "relaxed_in": "r²SCAN", "starting_structure": "a calculated one from the Materials Project"}, "ground_state": {"method": "r²SCAN", "program": "dft", "energy_above_hull_meV_per_atom": 0, "magnetic_order": "antiferromagnetic"}, "notes_on_the_results": {"notes": ["By Löwdin's projections, Ga's p orbital along the axis of Vzz holds 0.88 electrons, and the two across it 1.04 each on average. These counts move charge from anions to cations, so they compare only between sites with like neighbours, and to about 0.03 electron. So small an imbalance says little about the gradient.", "At Mn1, Mn2 and Co, a coarser mesh of k-points may change the gradient by up to a quarter, or by 0.04 × 10²¹ V/m² where it is small.", "Where the asymmetry is near 1, Vzz's sign and axis say little.", "The remaining notes are on the crystal's structure and ground state.", "The crystal's relaxation began in space group F-43m with 4 atoms in the primitive cell, and didn't keep that symmetry.", "Against the structure on which the magnetic orders were first compared, the lowest one's relaxation strains the crystal by up to 35.4% and shifts atoms by up to 0.05 Å."]}, "run_times": {"this_property": ["r²SCAN single point with electric field gradients, 2 runs (8 atoms, spin-polarised): 58 s (1,820 k-points) and 1.7 min (3,724 k-points) on 16 vCPUs.", "r²SCAN single point (8 atoms, 768 k-points, spin-polarised): 41 s on 16 vCPUs (AMD EPYC).", "Together these used 54 vCPU-minutes."]}}